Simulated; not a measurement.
{"formula": "Sc2Ge2O7", "space_group": "C2/m", "property": "point defect", "of": {"defect": "Sb on Ge's site"}, "method": {"name": "HSE06 supercell at one k-point, with the atoms held where r²SCAN left them after a search in PBEsol, and corrected for its size", "program": "VASP 6.6.1, with our DFT code for the band gap and the permittivities, and pydefect 0.10.1 for the correction", "known_error": "Twenty donors' levels were 0.13 eV from measured ones on average, but the eight deeper than 0.1 eV were 0.3 off and the worst 1.2."}, "notes": ["Charges from +1 to −1 were calculated, in a supercell of 66 atoms whose images lie 9.8 Å apart. There, at one mean-value k-point, away from Γ, VASP relaxed ten defect structures with PBEsol, and then, with r²SCAN, the best at each charge that the defect held. A relaxation stops, often at its first step in the second functional, once it is predicted to gain under 4 meV more in the first or 8 meV in the second, and that gain is counted. One that runs out of steps may have up to 50 meV left. The size correction (after Kumagai and Oba) uses a static permittivity of 12 to 43 by axis.", "Only the nearest neighbours are listed, so longer bonds may be left out.", "The remaining notes are on the crystal's structure and ground state.", "The gap in r²SCAN is typically 20 to 30% too narrow, by our tests."], "caution": "Some of these results are doubtful; see the notes after them.", "values": {"host_band_gap_eV": 6.33, "stable_charges": [1, -1], "transition_levels": [{"charges": "+1/-1", "above_valence_band_eV": 3.9, "below_conduction_band_eV": 2.43}]}, "structure": {"cell": {"a": 6.569, "b": 8.696, "c": 4.921, "beta": 102.68}, "sites": [["Sc", "4g", 0, 0.3093, 0], ["Ge", "4i", 0.2369, 0, 0.4039], ["O", "2c", 0, 0, 0.5], ["O", "4i", 0.4128, 0, 0.7296], ["O", "8j", 0.2382, 0.1669, 0.2046]], "relaxed_in": "r²SCAN", "starting_structure": "a calculated one from the Open Quantum Materials Database"}, "ground_state": {"method": "r²SCAN", "program": "our DFT code", "energy_above_hull_meV_per_atom": 11, "magnetic_order": "none"}, "notes_on_the_results": {"notes": ["The perfect crystal gains by a distortion that a defect or a carrier set off in another calculation, so it is probably unstable at 0 K, and these numbers are for the undistorted form.", "VASP then ran HSE06 on three of the defect's structures and on the perfect cell, with the atoms held. Those are the states that were stable in r²SCAN or might become so, and the hybrid hasn't tested any other charge. The valence-band top is the perfect cell's highest level, moved by r²SCAN's step from its k-point to the true top, and the gap of 6.3 eV is HSE06's by our DFT code.", "As the Fermi level rises through the gap, the defect's charge goes from +1 to −1. (+1/−1) lies 3.90 eV above the valence-band top and 2.43 eV below the conduction-band bottom. It takes more than one electron at once (negative U), and there the charge 0 lies 0.60 eV higher.", "Counting from the valence-band top, the study from r²SCAN's energies, in the same gap, has (+1/−1) at 3.68 eV.", "At a charge of +1, it has 5 O at 1.87 to 2.13 Å, where Ge had 4 O at 1.72 to 1.76 Å. At a charge of −1, it has 4 O at 1.99 to 2.22 Å, where Ge had 4 O at 1.72 to 1.76 Å, and lies 0.5 Å off the site, and one O atom has moved 1.4 Å off its site.", "HSE06 often makes so wide a gap too narrow, by a few tenths of an eV or, in the widest, by over 2 eV, so levels may lie further from one edge or both than is given, and one just inside the true gap may be missed.", "The remaining notes are on the crystal's structure and ground state.", "The crystal lies 11 meV per atom above another structure of this formula, one from the Materials Project in space group Fd-3m."]}, "run_times": {"this_property": ["Our DFT code, r²SCAN single point (11 atoms, 80 k-points): 5 s on 4 vCPUs (AMD EPYC).", "Our DFT code, HSE06 single point with band energies (11 atoms, 48 k-points, bands at 2 k-points): 27 s on 16 vCPUs (AMD EPYC).", "Our DFT code, r²SCAN single point with band energies (11 atoms, 144 k-points, bands at 4 k-points): 7 s on 4 vCPUs (AMD EPYC).", "Our DFT code, r²SCAN DFPT Γ-point phonons, permittivity and Born charges with their ground state (11 atoms, 80 k-points, further k-points of its own for the field's response): 20 s on 16 vCPUs (AMD EPYC).", "pydefect, finite-size charge corrections, 11 runs: 2 to 3 s each on 4 vCPUs (AMD EPYC), summing to 28 s.", "Its runs, timed or not, include those on the perfect crystal, and the semilocal search for the defect's structures."]}}